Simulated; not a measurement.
{"material": "amorphous Al₇₉Sr₂₁ oxide", "family": "amorphous high-κ oxides", "design": {"base": "Al", "second": "Sr", "second_percent": 21, "third": null, "third_percent": 0, "fourth": null, "fourth_percent": 0, "nitrogen": 0}, "nominal_atomic_percent": {"Al": 32.99, "O": 58.25, "Sr": 8.77}, "method": "One cell of this glass, which learned potentials quenched from the melt and DFT then relaxed. One cell's values scatter about the glass's. Springs kept the hot anions from pairing. So fast a quench leaves more disorder than a real glass has, and the composition may really crystallise or unmix. VASP then calculated the cells in r²SCAN+rVV10 at one k-point, without spin. A cell counts as relaxed if no force is over 0.15 eV/Å. A learned potential proposes how the ions follow a strain or a field, and directions in which it slides are pinned. That can leave one cell's modulus a fifth too high. The moduli are Voigt's averages, an upper bound. Neighbours are counted within 1.32 times the cation's usual distance to its three nearest anions, and their means are over the cations. The mean bond length averages each kind of bond's median. The formation energy is from the elements' crystals and molecules, whose runs had their own cutoff and k-meshes, with no correction. The electrons' responses are plain r²SCAN's. The spectrum is of independent electrons on a finer mesh, with the empty bands raised by HSE06's shift. Tauc's line is fitted where α is 30,000 to 200,000 per cm, and no gap is given where it ends well below the cells' lowest transitions. The index is at 633 nm, from ε∞ in a finite field, with that spectrum's dispersion.", "check_against_measurements": {"summary": "Against measurements on dense films and bulk glasses of oxides and oxynitrides, this method's mean error, and its root-mean-square error in a change, were: density 1% low and 5% (45 cases); Young's modulus 18% low and 21% (29 cases); index 1% high and 3% (34 cases); dielectric constant κ 3% low and 37% (76 cases); Tauc gap 13% low and 23% (31 cases, and 1 with no value). Over amorphous materials of all sorts, they were 1% high and 2% for 50 bond lengths, and 1% high and 13% for 53 coordination numbers. No formation energy or thermal conductivity was compared.", "properties": {"density": {"bar": "met", "least_change_taken_as_resolved": "12%"}, "Young's modulus": {"bar": "missed, with an error in a change of 21% (23% among films), against a bar of 11% and 64% for predicting no change", "least_change_taken_as_resolved": "26%"}, "refractive index": {"bar": "missed, with an error in a change of 4.1% among films, against a bar of 3.5% and 19% for predicting no change", "least_change_taken_as_resolved": "7%"}, "dielectric constant κ": {"bar": "missed, with an error in a change of 37% (45% among films), against a bar of 15% and 90% for predicting no change", "least_change_taken_as_resolved": "57%"}, "Tauc gap": {"bar": "missed, with an error in a change of 23%, against a bar of 9% and 39% for predicting no change", "least_change_taken_as_resolved": "26%"}, "mean bond length": {"bar": "missed, with an error in a change of 2.7% among films, against a bar of 2% and 22% for predicting no change", "least_change_taken_as_resolved": "4%"}, "mean coordination number": {"bar": "missed, with an error in a change of 13% (15% among films), against a bar of 10% and 69% for predicting no change", "least_change_taken_as_resolved": "17%"}}}, "atoms_in_the_cell": {"Al": 34, "O": 60, "Sr": 9}, "density_g_per_cm3": 3.389, "youngs_modulus_gpa": 110.901, "mean_coordination": 4.907, "mean_bond_length_angstrom": 2.064, "formation_energy_ev_per_atom": -3.241, "static_dielectric_constant": 8.862, "refractive_index": 1.673, "tauc_gap_ev": 5.227, "bulk_modulus_gpa": 82.633, "shear_modulus_gpa": 43.446, "electronic_dielectric_constant": 2.753, "hse06_gap_between_levels_at_gamma_ev": 4.984, "failures": [], "structure_from_the_learned_potential": {"cubic_cell_side_angstrom": 10.929, "positions_angstrom": {"Al": [[5.191, 7.154, 5.081], [5.68, 4.808, 2.933], [8.877, 1.188, 9.021], [4.248, 0.951, 5.92], [2.286, 1.367, 8.303], [3.745, 3.317, 4.026], [3.231, 9.314, 4.702], [5.5, 3.54, 6.483], [8.792, 3.091, 6.004], [3.89, 2.396, 0.452], [0.022, 5.611, 0.34], [6.547, 10.294, 9.481], [7.56, 7.142, 4.173], [6.815, 1.905, 3.497], [2.379, 1.083, 3.14], [0.544, 7.083, 8.764], [4.816, 7.88, 8.168], [6.359, 10.108, 4.892], [7.084, 0.989, 6.94], [9.126, 5.094, 9.01], [8.046, 0.891, 0.85], [8.045, 5.513, 6.574], [6.624, 6.251, 9.472], [2.879, 6.416, 3.514], [7.095, 3.37, 0.251], [10.427, 10.36, 2.8], [1.817, 3.757, 1.601], [1.976, 8.868, 1.896], [1.767, 9.689, 7.643], [0.345, 2.897, 9.783], [4.979, 2.011, 8.966], [3.359, 9.758, 9.852], [7.81, 6.365, 1.168], [2.468, 7.061, 6.375]], "O": [[5.225, 3.589, 8.191], [7.541, 10.505, 6.084], [3.987, 3.922, 5.665], [6.354, 0.186, 3.469], [6.819, 4.89, 1.566], [10.415, 3.013, 5.304], [7.165, 10.423, 0.322], [8.446, 10.395, 9.014], [7.487, 2.265, 1.838], [0.933, 2.658, 0.516], [4.605, 10.188, 5.434], [2.668, 10.018, 3.2], [6.512, 8.34, 4.937], [10.554, 1.36, 9.402], [4.327, 7.068, 6.584], [7.15, 4.111, 6.024], [0.382, 8.733, 8.159], [1.539, 0.381, 6.876], [10.353, 4.361, 10.053], [8.213, 2.073, 10.429], [7.965, 7.423, 2.571], [9.729, 6.752, 8.896], [7.281, 6.396, 7.828], [1.651, 6.216, 7.649], [9.957, 9.483, 4.191], [5.555, 2.595, 10.778], [8.197, 2.181, 4.518], [3.939, 5.086, 3.172], [0.619, 0.764, 3.226], [9.273, 4.476, 7.333], [7.59, 4.75, 9.976], [3.895, 1.284, 7.556], [1.464, 3.001, 8.414], [9.504, 0.327, 1.589], [1.169, 6.51, 10.315], [3.341, 1.192, 1.619], [2.874, 9.311, 0.522], [3.305, 4.016, 0.757], [3.352, 1.993, 9.779], [2.14, 3.036, 3.187], [8.711, 6.59, 5.341], [2.051, 10.733, 9.204], [5.474, 3.115, 3.408], [7.174, 7.295, 10.774], [6.217, 8.908, 8.359], [3.423, 1.516, 4.515], [4.879, 10.471, 10.119], [3.273, 8.723, 8.415], [3.957, 7.795, 4.033], [1.903, 7.252, 2.413], [5.842, 1.788, 5.948], [0.536, 4.9, 1.877], [6.186, 5.973, 4.202], [9.538, 6.408, 0.92], [2.169, 8.784, 5.999], [8.621, 1.798, 7.301], [1.934, 6.155, 4.956], [6.396, 0.954, 8.551], [4.924, 6.531, 9.277], [0.273, 9.239, 1.66]], "Sr": [[1.321, 4.077, 6.237], [9.144, 8.774, 10.889], [10.076, 2.755, 2.879], [5.036, 10.187, 1.558], [10.394, 0.476, 5.703], [0.92, 0.324, 0.278], [3.204, 4.89, 9.371], [10.555, 7.158, 3.343], [8.526, 8.553, 7.349]]}}, "structure_relaxed_by_dft": {"cubic_cell_side_angstrom": 10.932, "positions_angstrom": {"Al": [[5.197, 7.153, 5.089], [5.687, 4.802, 2.937], [8.88, 1.192, 9.025], [4.247, 0.944, 5.926], [2.289, 1.369, 8.309], [3.748, 3.313, 4.024], [3.237, 9.315, 4.694], [5.498, 3.538, 6.486], [8.8, 3.091, 6.016], [3.891, 2.402, 0.45], [0.015, 5.611, 0.346], [6.545, 10.303, 9.482], [7.565, 7.155, 4.164], [6.828, 1.9, 3.505], [2.382, 1.076, 3.144], [0.537, 7.089, 8.766], [4.819, 7.89, 8.166], [6.373, 10.106, 4.895], [7.085, 0.988, 6.948], [9.127, 5.09, 9.011], [8.048, 0.896, 0.857], [8.032, 5.514, 6.565], [6.62, 6.246, 9.461], [2.887, 6.411, 3.513], [7.1, 3.372, 0.245], [10.425, 10.355, 2.803], [1.819, 3.766, 1.609], [1.976, 8.859, 1.89], [1.768, 9.694, 7.638], [0.347, 2.903, 9.786], [4.978, 2.009, 8.975], [3.356, 9.771, 9.85], [7.802, 6.37, 1.168], [2.464, 7.065, 6.374]], "O": [[5.216, 3.588, 8.192], [7.549, 10.508, 6.093], [3.985, 3.912, 5.668], [6.371, 0.181, 3.47], [6.819, 4.888, 1.562], [10.425, 3.015, 5.316], [7.158, 10.436, 0.322], [8.449, 10.399, 9.021], [7.492, 2.269, 1.846], [0.935, 2.672, 0.518], [4.614, 10.188, 5.426], [2.664, 10.015, 3.192], [6.517, 8.34, 4.944], [10.557, 1.367, 9.407], [4.32, 7.074, 6.588], [7.147, 4.101, 6.025], [0.38, 8.735, 8.147], [1.548, 0.386, 6.872], [10.357, 4.366, 10.055], [8.215, 2.074, 10.433], [7.959, 7.443, 2.559], [9.723, 6.751, 8.893], [7.265, 6.405, 7.812], [1.649, 6.223, 7.653], [9.949, 9.48, 4.197], [5.555, 2.593, 10.783], [8.208, 2.176, 4.528], [3.944, 5.074, 3.175], [0.62, 0.76, 3.216], [9.261, 4.479, 7.332], [7.588, 4.743, 9.96], [3.9, 1.271, 7.566], [1.467, 3.003, 8.417], [9.509, 0.317, 1.584], [1.154, 6.517, 10.321], [3.346, 1.199, 1.623], [2.869, 9.313, 0.514], [3.299, 4.023, 0.751], [3.347, 1.992, 9.783], [2.144, 3.034, 3.19], [8.717, 6.564, 5.318], [2.04, 10.734, 9.203], [5.484, 3.106, 3.418], [7.175, 7.287, 10.764], [6.216, 8.922, 8.359], [3.427, 1.51, 4.518], [4.875, 10.49, 10.115], [3.277, 8.737, 8.411], [3.963, 7.792, 4.037], [1.913, 7.245, 2.408], [5.84, 1.784, 5.958], [0.527, 4.901, 1.889], [6.191, 5.982, 4.194], [9.531, 6.401, 0.923], [2.177, 8.789, 5.996], [8.621, 1.799, 7.31], [1.935, 6.158, 4.954], [6.403, 0.963, 8.56], [4.921, 6.542, 9.279], [0.271, 9.235, 1.667]], "Sr": [[1.341, 4.068, 6.236], [9.138, 8.782, 10.909], [10.094, 2.772, 2.903], [5.034, 10.201, 1.56], [10.393, 0.477, 5.705], [0.922, 0.332, 0.288], [3.199, 4.905, 9.371], [10.564, 7.137, 3.337], [8.541, 8.556, 7.358]]}}, "run_times": ["melt and quench on the learned potential PET-MAD-S 1.6 (with VASP's single points, to correct its pressure), 6 runs (98 to 103 atoms): 5,822 to 6,178 s each on 4 vCPUs (AMD EPYC).", "r²SCAN+rVV10 relaxation in VASP, 6 runs (98 to 103 atoms): 201 to 1,181 s each on 16 vCPUs (AMD EPYC, Intel Xeon).", "r²SCAN response to a field in VASP, 4 runs (103 atoms): 605 to 1,224 s each on 16 vCPUs (AMD EPYC, Intel Xeon).", "r²SCAN+rVV10 force constants in VASP, 4 runs (103 atoms): 427 to 936 s each on 16 vCPUs (AMD EPYC, Intel Xeon).", "r²SCAN+rVV10 elastic constants in VASP, 6 runs (98 to 103 atoms): 649 to 1,147 s each on 16 vCPUs (AMD EPYC, Intel Xeon).", "HSE06 levels in VASP, 4 runs (103 atoms): 147 to 230 s each on 16 vCPUs (Intel Xeon).", "r²SCAN optical spectrum in VASP, 4 runs (103 atoms): 322 to 687 s each on 16 vCPUs (AMD EPYC, Intel Xeon)."]}